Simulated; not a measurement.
{"material": "amorphous Ge₅₄Si₂₆Ti₂₀ oxide", "nominal_atomic_percent": {"Ge": 18.0, "O": 66.67, "Si": 8.67, "Ti": 6.67}, "how_its_cells_were_made": "The learned potential PET-MAD-S 1.6 cooled 6 melts of about 100 atoms (starting temperature 3500 to 4200 K) at 78 to 92 K/ps, with its pressure corrected to DFT's, to 45% of their starting temperature, and then to 300 K in a few ps. VASP, in r²SCAN+rVV10 without spin, then relaxed each glass's atoms and volume at 0 K. Springs kept the hot anions from pairing. So fast a quench leaves more disorder than a real glass has, and the composition may really crystallise or unmix.", "cell": "Number 6 of 6. One cell's values scatter about the glass's.", "atoms_in_the_cell": {"Ge": 18, "O": 66, "Si": 8, "Ti": 7}, "structure": {"method": "A learned potential's quench, last relaxed in r²SCAN+rVV10 by our DFT code.", "cubic_cell_side_angstrom": 11.313, "positions_angstrom": {"Ge": [[11.18, 0.0, 2.95], [5.0, 10.78, 10.03], [8.78, 1.71, 9.48], [0.9, 4.18, 4.0], [1.66, 7.21, 4.49], [6.34, 8.25, 1.27], [6.78, 11.18, 1.23], [9.84, 7.88, 4.95], [3.69, 9.18, 6.15], [7.49, 10.87, 7.2], [5.92, 8.36, 8.26], [7.92, 2.8, 0.83], [8.33, 2.97, 5.42], [5.5, 11.07, 4.73], [5.88, 5.26, 1.39], [10.14, 6.61, 10.87], [11.3, 1.72, 5.4], [5.31, 2.88, 6.29]], "O": [[6.52, 11.14, 10.81], [7.62, 1.29, 1.69], [4.65, 8.66, 1.22], [3.17, 5.48, 7.34], [2.47, 1.27, 8.67], [4.76, 8.01, 6.96], [4.58, 1.09, 4.05], [0.91, 3.33, 5.62], [9.49, 0.14, 3.44], [2.15, 3.75, 2.92], [4.01, 1.77, 6.58], [3.21, 10.55, 7.09], [7.37, 9.27, 7.92], [11.0, 2.62, 3.57], [1.76, 8.91, 0.72], [7.75, 2.83, 10.4], [7.37, 9.6, 1.71], [10.49, 7.79, 9.61], [2.76, 11.17, 2.38], [8.67, 10.75, 5.93], [9.4, 0.88, 10.95], [8.35, 4.26, 6.57], [2.28, 8.21, 5.77], [1.68, 5.52, 5.01], [8.52, 3.62, 3.82], [6.77, 2.17, 5.61], [0.39, 2.39, 10.85], [11.28, 7.49, 4.07], [0.75, 0.49, 4.37], [0.11, 0.59, 1.34], [10.16, 2.32, 8.66], [6.58, 6.22, 6.22], [8.85, 6.48, 7.71], [6.52, 6.73, 2.15], [0.49, 0.97, 6.91], [8.53, 5.95, 10.57], [7.79, 0.8, 8.36], [6.37, 6.75, 8.8], [4.91, 9.14, 9.43], [5.6, 3.94, 7.7], [0.39, 6.04, 7.43], [0.28, 0.14, 9.83], [11.25, 5.27, 10.61], [3.87, 2.29, 1.74], [5.93, 5.53, 10.98], [5.13, 11.25, 1.82], [8.97, 6.38, 5.1], [6.78, 3.81, 1.66], [7.01, 10.93, 3.88], [9.6, 1.89, 5.8], [4.73, 4.29, 5.37], [2.17, 7.41, 2.86], [5.91, 11.03, 6.44], [3.54, 10.86, 10.97], [10.56, 7.29, 1.09], [1.31, 3.64, 8.55], [10.39, 8.48, 6.51], [4.46, 9.65, 4.64], [4.95, 0.56, 8.7], [0.12, 9.62, 2.76], [9.5, 3.39, 1.39], [6.98, 7.99, 10.97], [10.84, 4.97, 3.17], [8.81, 8.95, 4.07], [4.29, 4.94, 1.97], [2.5, 4.07, 0.26]], "Si": [[4.01, 0.89, 2.53], [9.88, 3.66, 2.94], [7.01, 6.51, 10.3], [3.63, 0.69, 7.75], [11.02, 0.9, 11.14], [8.14, 5.85, 6.39], [3.2, 3.77, 1.7], [8.52, 10.52, 4.33]], "Ti": [[3.26, 9.85, 1.12], [5.01, 5.4, 6.8], [10.44, 7.29, 7.88], [1.11, 3.95, 10.4], [0.67, 8.15, 1.93], [0.62, 1.51, 8.59], [1.58, 4.77, 7.05]]}}, "density": {"method": "The volume that VASP's r²SCAN+rVV10 gave after the learned potential's quench.", "known_error": "It was 4% from the measured density (root mean square) in 45 oxide glasses and dense films.", "g_per_cm3": 3.35}, "thermal_conductivity": {"method": "Calculated by the harmonic theory of Allen and Feldman, in r²SCAN+rVV10 without spin, by our plane-wave PAW DFT code. That relaxed the cell's atoms again at its volume, to 0.003 eV/Å, and found its force constants by perturbation theory, at 500 eV and Γ. They were interpolated to 4×4×4 wavevectors, with the long-ranged forces of the Born charges. A mode's diffusivity sums its couplings to the others by the heat flux, and we gave that sum's delta function a Gaussian's standard deviation of 1.2 meV, which is four spacings of the lower half of the modes. The modes have Bose–Einstein statistics, and the structure is frozen at every temperature. Anharmonicity, the long free paths of sound waves, any electrons' heat and a film's interfaces are left out.", "known_error": "It usually reads low, and it failed its check on films. For about 55 bulk oxide glasses at room temperature, it gave a median 0.8 of the measured value, and 0.65 to 1.1 for eight in ten. About a quarter of those were measured as diffusivities, which we multiplied by our own heat capacities. For 19 oxide and nitride films the median was 0.8 too, but that range was 0.5 to 1.6, and it predicted the changes between one laboratory's films no better than assuming none. In–Zn and In–Ga–Zn oxides read 0.45 to 0.75, and no oxide of Hf or Zr could be checked. Other temperatures are nearly unchecked, and the cold values can be much lower still, as Si₃N₄'s was at 100 K.", "at_300_k_w_per_m_k": 0.678, "along_x_y_and_z_at_300_k_w_per_m_k": [0.73, 0.625, 0.677], "by_temperature_w_per_m_k": {"100 K": 0.396, "150 K": 0.512, "200 K": 0.586, "250 K": 0.638, "300 K": 0.678, "400 K": 0.732, "500 K": 0.766, "600 K": 0.788}}, "dielectric_response": {"method": "Perturbation theory in r²SCAN+rVV10 by our DFT code, on a shifted 2×2×2 mesh, with the ions' part from the harmonic modes at Γ. One soft mode can dominate that part in a cell.", "known_error": "These weren't themselves checked against measurements. In 356 oxide cells both constants were a median 2% above those of a method in VASP, whose static constant erred by about 25% against measured oxides. That one was 1.6 to 1.8 times too high for five of nine films with much La or Zr, and only 0.4 to 0.6 of the four highest measured constants, those of Nb₂O₅, SrTa₂O₆, LaLuO₃ and a bismuth borate.", "electronic_dielectric_constant": 2.87, "static_dielectric_constant": 6.66, "mean_born_charges_e": {"Ge": 3.44, "O": -1.79, "Si": 3.46, "Ti": 4.11}}, "run_times": ["r²SCAN+rVV10 relaxation, perturbation theory with a field and Allen–Feldman sums in our DFT code (99 atoms): 601 s on 16 vCPUs (AMD EPYC)."]}